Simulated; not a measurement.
{"film": "amorphous In–Ga–Zn oxide (In:Ga:Zn = 5:1:3)", "defect": "an oxygen vacancy", "method": "Plane-wave PAW DFT in VASP 6.6.1, with the potentials In_d, Ga_d_GW, Zn, O and H, at 450 eV, in a periodic amorphous cell of about 72 metal atoms, made self-consistent at the one k-point (¼, ¼, ¼). Each run begins with a rough one in PBEsol, which in a charged cell gives a BRMIX warning, as it starts from neutral atoms. Every run is a single point at a structure that r²SCAN relaxed in our DFT code, in a cell that a learned potential had quenched. A defect's structure is a minimum from a search about one site. It needn't be the lowest there, nor its charge the stable one. The cell has one defect for about 100 O, and a uniform background cancels any charge. Its O are matched to the perfect film's by the least movement, which also names any vacant site, and a distance from the defect is from the nearest of that site and its H. r²SCAN and LAK are meta-GGAs, and HSE06 is a screened hybrid. A quadrupole coupling, as NMR sees it, is C_Q = eQV_zz/h, where V_zz is the largest principal value in size of the electric field gradient at the nucleus, with the atoms at rest and no spin. η is that tensor's asymmetry, from 0 to 1, and near 1 the sign of C_Q means little. Q is 2.85783 for ²H, −25.58 for ¹⁷O, 772 for ¹¹⁵In, 107 for ⁷¹Ga and 122 for ⁶⁷Zn, in mb (Pyykkö, Mol. Phys. 116, 1328, 2018), the last good to 8%. The cores are frozen, so their polarisation is left out. The atoms described are any H, any hydroxyl's O, the nearest metal to any H on metal and, where electrons are trapped, the nearby metal or pair of metals whose spheres gain most s electrons in r²SCAN. Beside an H, those must also match the metals that hold the electrons in our DFT code. If that leaves no O or no metal, the most changed one is added, which is that within 4 Å whose 1s level the defect moves most, up or down. In, Ga and Zn count as bonded to O within 2.65, 2.35 and 2.5 Å, and to H within 2.45, 2.2 and 2.25, and H to O within 1.3.", "film's_making": "The film is modelled by 6 cubic, periodic and stoichiometric cells of 168 atoms, with no surface and no hydrogen of their own. A learned potential cooled each from a melt, at 10 K/ps from 1,900 to 700 K, at no pressure. 2 more of this film's cells were dropped for beginning to crystallise. r²SCAN relaxed the cells to zero pressure, though a cube keeps a shear stress of about 1 GPa, and aged them: it put a vacancy (neutral, and +2) or a proton at each O, or a hydride beside each metal atom, relaxed, undid that and relaxed again, and kept any form that was over 0.04 eV lower with no O–O or metal–metal bond. A wider search can still find lower ones. A sputtered or ALD film isn't made so, and its structure may differ.", "known_errors": "Against PySCF's r²SCAN with all electrons in 11 small molecules, the gradients at In, Ga and Zn were on average 10 to 12% too small with the usual potentials, and 2 to 4% with semicore ones, which free the next s and p shells. With either they were about 4% too small at O, and 3% too large at H. In four cells of amorphous InGaZnO₄, semicore potentials raised In's by 10%, Ga's by 9% and Zn's by 4%. No value here is corrected for that. In five defects' cells with the usual potentials, a cutoff of 600 eV or four k-points moved an element's in r²SCAN by under 1% on average. No larger cell was tried, and no second code has repeated a film.", "lab_check": "Against seven measured couplings of Zn, Ga and O in crystalline oxides and hydroxides, r²SCAN's median miss was 20%, which misses our bar of 15%, LAK's 20% and HSE06's 18%. r²SCAN's were 20 to 26% too small at three Ga, 43% at the one Zn, and up to 17% too large at three O. With semicore potentials, which we tried afterwards, its median miss was 18%. We found none at In or H, or in a film.", "series": "Quadrupole couplings: oxygen vacancies in amorphous In–Ga–Zn oxide (In:Ga:Zn = 5:1:3)", "cell": {"name": "cell 1, site 163", "atoms_with_no_defect": "In40 Ga8 Zn24 O96", "side_Å": 12.89, "film's_density_g/cm³": 6.31}, "charge": "0", "metals_about_the_vacant_site_in_the_perfect_film": "In2Zn", "atoms_within_4_Å_of_the_defect_or_described_below,_by_their_numbers_in_this_cell,_xyz_in_Å": "the vacant site: 0.00 0.00 0.00; In 20: 0.60 -1.18 -0.27; In 3: -1.11 0.87 -1.51; Zn 57: 0.81 1.92 0.81; O 73: 1.54 -1.43 1.67; O 136: -0.40 2.61 -0.54; O 127: -1.14 1.08 2.27; O 121: 2.49 1.25 -0.22; O 146: 1.71 -1.26 -2.17; O 128: -2.05 -1.05 -2.09; In 18: 0.43 -0.16 3.15; O 124: -0.59 -3.14 -0.43; O 152: -2.98 1.23 -0.33; Zn 66: -1.52 -2.65 1.17; O 130: 0.44 1.32 -3.03; O 100: 1.89 1.35 2.44; O 119: -1.11 -1.63 2.87; O 99: -3.12 -1.44 0.92; Zn 69: -2.23 3.01 0.12; In 14: 3.47 0.19 1.44; In 19: -2.81 -0.30 2.69", "about_this_form": ["In r²SCAN this form's highest filled level lies 0.3 to 0.7 eV under the conduction edge. "], "nuclei": [{"nucleus": "¹⁷O of atom 127", "is": "the most changed O within 4 Å", "neighbours_(and_how_many_O_each_metal_has)": "Ga at 1.82 Å (4 O), In at 2.18 Å (6 O), In at 2.21 Å (6 O)", "from_the_defect_Å": 2.76, "in_the_perfect_film": "Ga at 1.80 Å (4 O), In at 2.15 Å (6 O), In at 2.19 Å (6 O)", "moved_from_there_Å": 0.09, "in_the_perfect_film_in_r²SCAN": {"C_Q_MHz": 4.04, "η": 0.46}, "C_Q_MHz": {"r²SCAN": 3.58, "LAK": 3.44, "HSE06": 3.69}, "η": {"r²SCAN": 0.5, "LAK": 0.52, "HSE06": 0.49}}, {"nucleus": "¹¹⁵In of atom 20", "is": "a metal with a share of the trapped electrons", "neighbours": "O at 2.17, 2.21 and 2.30 Å; nearest metal In at 2.94 Å", "from_the_defect_Å": 1.35, "in_the_perfect_film": "O at 2.05, 2.06, 2.14, 2.28 and 2.32 Å; nearest metal Ga at 2.95 Å", "moved_from_there_Å": 0.74, "s_electrons_gained_in_r²SCAN": 0.22, "in_the_perfect_film_in_r²SCAN": {"C_Q_MHz": 310, "η": 0.3}, "C_Q_MHz": {"r²SCAN": 195, "LAK": 203, "HSE06": 204}, "η": {"r²SCAN": 0.59, "LAK": 0.64, "HSE06": 0.62}}, {"nucleus": "¹¹⁵In of atom 3", "is": "a metal with a share of the trapped electrons", "neighbours": "O at 2.12, 2.21, 2.22, 2.23 and 2.23 Å; nearest metal Zn at 2.91 Å", "from_the_defect_Å": 2.06, "in_the_perfect_film": "O at 2.09, 2.17, 2.18, 2.19, 2.24 and 2.26 Å; nearest metal Zn at 2.86 Å", "moved_from_there_Å": 0.06, "s_electrons_gained_in_r²SCAN": 0.05, "in_the_perfect_film_in_r²SCAN": {"C_Q_MHz": 114, "η": 0.8}, "C_Q_MHz": {"r²SCAN": 88, "LAK": 92, "HSE06": 92}, "η": {"r²SCAN": 0.95, "LAK": 0.74, "HSE06": 0.92}}], "other_atoms_within_4_Å": {"columns": "the atom (and its neighbours), its distance from the defect in Å, C_Q in MHz in the perfect film in r²SCAN, the same here in r²SCAN, LAK and HSE06, and η here in r²SCAN", "rows": ["Zn 57 (4 O, was 5 O) 2.24 17.6 -25.6 -26.0 -26.4 0.51", "O 73 (In3Ga, was In2Ga) 2.68 3.67 -3.33 -3.13 -3.39 0.69", "O 136 (In2Zn2) 2.70 -4.07 3.28 3.11 3.37 0.87", "O 121 (In2GaZn) 2.80 -1.11 -1.80 -1.72 -1.84 0.22", "O 146 (In2GaZn) 3.04 2.77 2.01 1.90 2.12 0.77", "O 128 (In4) 3.11 2.63 2.42 2.42 2.52 0.82", "In 18 (6 O) 3.18 132 -87 -87 -91 0.78", "O 124 (In3Zn) 3.23 1.99 -2.19 -2.01 -2.33 0.82", "O 152 (In2Zn2) 3.24 5.40 5.33 4.99 5.55 0.13", "Zn 66 (4 O) 3.27 -16.4 -18.2 -18.5 -19.1 0.78", "O 130 (In3Zn) 3.34 2.97 3.23 3.06 3.35 0.70", "O 100 (In2Zn2) 3.37 2.45 2.07 1.97 2.18 0.72", "O 119 (In3Zn) 3.48 -0.90 -1.03 -0.95 -1.09 0.25", "O 99 (In3Zn) 3.56 -1.33 -1.23 -1.12 -1.36 0.20", "Zn 69 (4 O) 3.75 -14.2 14.3 -14.5 -14.9 1.00", "In 14 (6 O, was 5 O) 3.76 180 223 222 234 0.20", "In 19 (6 O) 3.91 189 186 184 193 0.50"]}, "run_times": ["r²SCAN ground state, with core levels and field gradients, in VASP, 2 runs (167 to 168 atoms): 720 to 746 s each on 16 vCPUs (AMD EPYC, Intel Xeon).", "LAK ground state, with core levels and field gradients, in VASP (167 atoms): 886 s on 16 vCPUs (AMD EPYC).", "HSE06 ground state, with core levels and field gradients, in VASP (167 atoms): 3,582 s on 16 vCPUs (AMD EPYC)."]}